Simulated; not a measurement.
{"formula": "Fr2TlF3", "space_group": "Cmcm", "property": "lattice thermal conductivity", "of": {"temperature_K": 600}, "method": {"name": "the phonons' Boltzmann equation with three-phonon, four-phonon and isotope scattering, and wave-like tunnelling between branches, on forces from r²SCAN", "program": "The DFT code, phono3py 4.13 and FourPhonon 1.3, with our own scripts for the force constants", "known_error": "In our tests near 300 K, some in PBEsol, crystals that were too anharmonic for this method or had imaginary modes came out at 0.3 to 4 times the measured value."}, "notes": ["The crystal is taken as perfectly ordered, and any mixing of its elements on one kind of site, as in a solid solution, would usually lower the conductivity, and greatly if their masses differ widely.", "An element's sites are numbered in the order in which the structure lists them.", "Fr is taken as one isotope, and the defects that radioactive decay leaves in a real crystal, which lower its conductivity, are left out.", "Wavevectors q are in the reciprocal axes of the conventional cell.", "The vibrations are calculated without spin–orbit coupling, which can shift them with such heavy atoms.", "The remaining notes are on the crystal's structure and ground state.", "Nearly all the compounds of Fr from which the hull is built are copies of like elements' compounds, so a missing competing phase is likelier than usual.", "Without spin–orbit coupling, the gap in r²SCAN of a halide of Tl or Pb is typically about 10% too narrow.", "With spin–orbit coupling a gap in r²SCAN is usually too narrow, so it needn't be nearer the real one than the gap without."], "caution": "Some of these results are doubtful; see the notes after them.", "values": {"conductivity_W_per_m_K": null}, "structure": {"cell": {"a": 16.421, "b": 6.239, "c": 6.284}, "sites": [["Fr", "8g", 0.155, 0.2274, 0.25], ["Tl", "4c", 0, 0.7106, 0.25], ["F", "4a", 0, 0, 0], ["F", "8g", 0.1613, 0.7377, 0.25]], "relaxed_in": "r²SCAN", "starting_structure": "a guess, made by putting other elements into another crystal's structure, with its cell estimated from like compounds, by learned potentials and a fit to DFT's volumes"}, "ground_state": {"method": "r²SCAN", "program": "dft", "energy_above_hull_meV_per_atom": 0, "magnetic_order": "none"}, "notes_on_the_results": {"notes": ["The conductivity isn't settled, since in displacements as large as thermal motion's at 600 K the cubic forces are 59.8% of the harmonic ones, and we trust force constants of the lattice at rest only up to 30%. The fitted force constants give no imaginary phonon.", "Its phonons' widths are on average 57.3% of their frequencies, counting none as over 100%, where we trust this perturbation theory only up to 8%. Without four-phonon scattering, whose calculated rates are unsure once they are so high, the mean width would be 26.2%. The solution itself came to 0.31 W/(m K), as a mean over directions. That and the figures below may be far off, and count as no values. In our tests, crystals that were too anharmonic mostly came out at 0.4 to 0.9 times their measured conductivities, but CuI at 4 times. The force constants were fitted to the forces in 118 randomly displaced supercells, with Born charges found by perturbation theory with r²SCAN.", "By direction, the solution came to 0.32 W/(m K) along a, 0.29 along b and 0.30 along c.", "The heat capacity is 1.53 MJ/(m³ K). In displacements as large as classical thermal motion's, the cubic forces are 60% of the harmonic ones. The strongest bonds set that figure, which says little of a loosely held atom. Over all the modes, most of which carry little heat, the phonons' widths are on average 57.3% of their frequencies, and would be 26.2% without four-phonon scattering. Four-phonon collisions make 36% of the scattering of those that carry the heat.", "Half of the heat is carried by phonons below 18 cm⁻¹, and nine tenths below 173, in a spectrum that reaches 353. Half is carried by free paths of over 3.9 nm, in modes that hold 0.75% of the heat capacity. Half is carried by phonons that are faster than 1.1 km/s, and half by those that live longer than 2.8 ps. These medians follow whichever modes still carry the heat, so more scattering can raise them.", "By frequency, in steps of 50 cm⁻¹ from zero, the shares of the heat are 79, 5, 3, 5, 1 and 3%, with 3% above 300. By branch, counted from the lowest at each wavevector, the first 6 carry 33, 20, 15, 1, 1 and 2%, and the other 30 together 29%.", "These are the 8 modes with the largest shares of the heat on this mesh of 726 wavevectors, each with its number of equivalent wavevectors, its frequency, speed and lifetime, and their joint share: branch 3 at q = (0, 1/11, 1/11), ×4, 14 cm⁻¹, 2.0 km/s, 7.5 ps, 2.6%; branch 1 at q = (0, 0, 1/11), ×2, 5 cm⁻¹, 1.0 km/s, 50 ps, 2.5%; branch 1 at q = (0, 1/11, 1/11), ×4, 8 cm⁻¹, 1.1 km/s, 22 ps, 2.4%; branch 2 at q = (0, 0, 1/11), ×2, 5 cm⁻¹, 1.1 km/s, 43 ps, 2.3%; branch 1 at q = (1/3, 0, 0), ×2, 7 cm⁻¹, 1.0 km/s, 30 ps, 2.3%; branch 1 at q = (1/3, 0, 1/11), ×4, 9 cm⁻¹, 1.1 km/s, 18 ps, 2.3%; branch 2 at q = (0, 1/11, 0), ×2, 6 cm⁻¹, 1.1 km/s, 35 ps, 2.2%; branch 1 at q = (0, 1/11, 0), ×2, 5 cm⁻¹, 1.0 km/s, 45 ps, 2.1%. The modes nearest Γ also stand for the longer waves that the mesh misses, so their shares, and those of the lowest frequencies, depend on the mesh. The four-phonon rates are sampled at random, so the lifetime and share of a mode that is scattered mostly that way can be far off.", "It would be 30% higher without four-phonon scattering, the same with one isotope of each element, and the same by relaxation times. Tunnelling between modes gives 62% of it, or 0.19 W/(m K), which is left out of the shares of the heat above. Our own correction for the longest sound waves, which phono3py's mesh samples poorly, gives 5% of the conductivity. In grains of 100 nm, whose walls scatter every phonon, it is 0.29 W/(m K), or 94% as much. That includes 0.19 W/(m K) of tunnelling, which was calculated again with the walls' scattering added to the modes' widths. Of the heat in those grains, tunnelling aside, half is carried below 20 cm⁻¹ and nine tenths below 183, and the lowest three branches carry 64%. With tunnelling, the conductivity within such a grain is 0.31 W/(m K) along a, 0.28 along b and 0.29 along c. Tunnelling isn't calculated again for the mean values without four-phonon scattering and with one isotope of each element, but is held at 0.19 W/(m K).", "By the fitted force constants, the lowest optical mode at Γ is 27 cm⁻¹, moving the atoms mostly along c, with 60% of its kinetic energy on Tl, 20% on F (17% on F1) and 20% on Fr; and the lowest mode of the waves that double the cell, at the zone-boundary point q = (1, 0, 0), is 17 cm⁻¹, moving the atoms mostly along c, with 49% of its kinetic energy on Tl and 44% on Fr. Under 40 cm⁻¹ the fit can be off by tens of cm⁻¹, and can hide a weak instability. A mode can be low because its atoms are heavy, so these shares needn't show which atom is held most loosely.", "At 600 K its phonons are strongly damped. Heat then also shifts their frequencies, which is left out, and can change the value by a third or more.", "A separate calculation of its harmonic spectrum, by frozen waves, found no imaginary mode at its own wavevectors.", "The remaining notes are on the crystal's structure and ground state.", "The crystal's relaxation began in space group Cmc2_1 with 12 atoms in the primitive cell, and ended within 0.03 Å of the higher symmetry of space group Cmcm."]}, "run_times": {"this_property": ["Drawing of randomly displaced supercells: 1 s on 4 vCPUs (Intel Xeon).", "r²SCAN single point, 54 runs: from 12 s (36 atoms, 2×2×2 k-mesh) to 38 s (60 atoms, 4 k-points) on 16 vCPUs (AMD EPYC), summing to 20 min.", "r²SCAN single point, 68 runs: from 22 s (36 atoms, 2 k-points) to 1.9 min (60 atoms, 2 k-points) on 4 vCPUs (AMD EPYC), summing to 68 min.", "r²SCAN DFPT permittivity and Born charges with their ground state (12 atoms, 36 k-points, 192-point k-mesh for the field's response in a reduced basis): 3.6 min on 16 vCPUs (AMD EPYC).", "phono3py and FourPhonon, phonon Boltzmann transport with three-phonon scattering and randomly sampled four-phonon processes, after a fit of force constants to given forces (12 atoms, 726 three-phonon q-points): 3.5 min on 16 vCPUs (AMD EPYC).", "Together these used 12 vCPU-hours."]}}